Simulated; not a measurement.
{"formula": "Tl3InSn3S8", "space_group": "R-3m", "property": "Bader charges", "method": {"name": "r²SCAN+rVV10, with Bader's analysis of the density", "program": "our DFT code", "known_error": "In our tests on over 100 crystals, our DFT code's and VASP's mean charges of an element differed by 0.01 e in the median, and by about 0.3 e at most, in perchlorates, where our DFT code's match a calculation with all the electrons."}, "notes": ["A Bader charge is not an oxidation state: in a salt it's usually smaller, and in an alloy it also counts how the atoms share the space.", "Our own script averages the atoms' charges, and gives any maximum of the density on a bond between two like atoms of a non-metal or metalloid to those atoms.", "Electrons between the atoms, as in an electride, count as an atom's unless the density has a maximum there.", "The values leave out spin–orbit coupling."], "values": {"mean_charges_e": {"Tl": 0.59, "In": 1.44, "Sn": 1.46, "S": -0.95}, "mean_basin_volumes_Å3": {"Tl": 29.6, "In": 15.0, "Sn": 16.5, "S": 27.2}}, "structure": {"cell": {"a": 7.601, "c": 22.556}, "sites": [["Tl", "9d", 0.5, 0, 0.5], ["In", "3a", 0, 0, 0], ["Sn", "9e", 0.5, 0, 0], ["S", "6c", 0, 0, 0.2663], ["S", "18h", 0.1661, 0.8339, 0.0656]], "relaxed_in": "r²SCAN+rVV10", "starting_structure": "a calculated one from the Alexandria database"}, "ground_state": {"method": "r²SCAN+rVV10", "program": "our DFT code", "energy_above_hull_meV_per_atom": 49, "magnetic_order": "none"}, "run_times": {"this_property": ["Our DFT code, r²SCAN+rVV10 single point with Bader charges (15 atoms, 245 k-points): 25 s on 16 vCPUs (Intel Xeon)."]}}